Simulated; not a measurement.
{"formula": "ZnIn2TeSe3", "space_group": "P1", "property": "point defect", "of": {"defect": "Te on Se's site", "site": ["Se", "1a", 0.6464, 0.6243, 0.7455]}, "method": {"name": "r²SCAN+rVV10 supercell at one k-point, searched from several starting structures in PBEsol, corrected for its size, and set against HSE06's band edges", "program": "VASP 6.6.1, with our DFT code for the band edges and the permittivity, and pydefect 0.10.1 for the correction"}, "notes": ["Charges from +2 to −2 were calculated, in a supercell of 49 atoms whose images lie 11.0 Å apart. There, at one mean-value k-point, away from Γ, VASP relaxed 19 defect structures with PBEsol, and then, with r²SCAN+rVV10, the best at each charge that the defect held. A relaxation stops, often at its first step in the second functional, once it is predicted to gain under 4 meV more in the first or 8 meV in the second, and that gain is counted. One that runs out of steps may have up to 50 meV left. The size correction (after Kumagai and Oba) uses a static permittivity of 10.3 to 11.1 by axis. Of three sites it is on the one that is lowest at a charge of 0, by 0.00 and 0.04 eV in PBEsol. Its other charges were started only there, and on another site its levels may differ.", "The remaining notes are on the crystal's structure and ground state.", "The gap in r²SCAN+rVV10 is typically 20 to 30% too narrow, by our tests."], "caution": "Some of these results are doubtful; see the notes after them.", "values": {"host_band_gap_eV": 1.66, "stable_charges": [0], "transition_levels": [], "formation_energy_with_fermi_level_at_valence_band_top_eV": {"+2": 0.59, "+1": 0.44, "0": 0.05}, "formation_energy_with_fermi_level_in_mid_gap_eV": 0.05, "growth_for_these_energies": {"favours_the_defect": "most", "chemical_potentials_from_elements_at_0_K_eV": {"Te": 0.0, "Se": -0.46}, "in_equilibrium_with": ["the phases into which the crystal would decompose, in its place", "solid ZnIn₂Se₄ from the Materials Project", "solid ZnIn₂Te₄ from the Materials Project"]}}, "structure": {"cell": {"a": 5.817, "b": 5.836, "c": 7.105, "alpha": 113.3, "beta": 113.18, "gamma": 90.82}, "sites": [["Zn", "1a", 0, 0, 0], ["In", "1a", 0.2588, 0.7745, 0.5139], ["In", "1a", 0.4881, 0.5154, 0.0026], ["Te", "1a", 0.8619, 0.3536, 0.2822], ["Se", "1a", 0.0892, 0.1414, 0.7466], ["Se", "1a", 0.385, 0.9214, 0.26], ["Se", "1a", 0.6464, 0.6243, 0.7455]], "relaxed_in": "r²SCAN+rVV10", "starting_structure": "a calculated one from the Open Quantum Materials Database"}, "ground_state": {"method": "r²SCAN+rVV10", "program": "our DFT code", "energy_above_hull_meV_per_atom": 9, "magnetic_order": "none"}, "notes_on_the_results": {"notes": ["Aligned by the mean electrostatic potential, HSE06's valence-band top lies 0.23 eV below r²SCAN+rVV10's, and its conduction-band bottom 0.20 eV above r²SCAN+rVV10's, whose gap is 1.23 eV with the supercell's settings. These values leave out spin–orbit coupling, which narrows the ground state's gap by 0.10 eV. Unless it is said below, a deep level stays put while those edges move, so its depth changes by that edge's shift.", "The defect is neutral at every Fermi level, with no level in the gap. No positive state was found to be stable in the gap (though the crossing (+1/0) lies only 0.40 eV inside the valence band).", "At a charge of 0, it has 1 Zn at 2.63 Å and 2 In at 2.77 Å, where Se had 1 Zn at 2.47 Å and 2 In at 2.61 Å.", "At a charge of +2 it or the atoms near it can rearrange, but the best such structure that was found misses being stable by 0.54 eV where it comes nearest: it has 1 Zn at 2.71 Å, 1 Te at 2.84 Å and 2 In at 2.90 to 3.17 Å, where Se had 1 Zn at 2.47 Å and 2 In at 2.61 Å, and lies 0.4 Å off the site.", "These energies put the crystal 9 meV per atom above its competing phases of other formulas, which is within the functional's error, so it is taken as level with them, which narrows the chemical potentials' range or fixes them.", "With the Fermi level at the valence-band top, the formation energy is 4.77 eV at a charge of −2. By these runs that charge is never stable, and in a larger cell the defect may not keep it.", "At a charge of +1, where it isn't stable, the last carriers may be the band's own, which only so small a cell holds near the defect. An electron that might trap itself beside it wasn't sought. Only the nearest neighbours are listed, so longer bonds may be left out."], "on_the_method": {"known_error": "This sort of defect wasn't checked systematically, but donors' levels deeper than 0.1 eV were 0.4 eV from measured ones on average, and anion vacancies' 0.6 eV; formation energies were 0.5 eV off for Schottky and Frenkel pairs, nearly all in halides, and a like calculation of neutral oxygen vacancies was 0.8 eV off."}}, "run_times": {"this_property": ["Our DFT code, r²SCAN single point (7 atoms, 4×4×4 k-mesh): 17 s on 4 vCPUs (AMD EPYC).", "Our DFT code, r²SCAN single point (7 atoms, 240 k-points): 18 s on 16 vCPUs (AMD EPYC).", "Our DFT code, r²SCAN single point with band energies (7 atoms, 4×4×4 k-mesh, bands at 196 k-points): 18 s on 16 vCPUs (AMD EPYC).", "Our DFT code, r²SCAN single point with band energies (7 atoms, 4×4×4 k-mesh, bands at 7 k-points): 17 s on 4 vCPUs (AMD EPYC).", "Our DFT code, HSE06 single point with band energies (7 atoms, 100 k-points, bands at 2 k-points): 4.0 min on 16 vCPUs (AMD EPYC).", "Our DFT code, r²SCAN single point with band energies (7 atoms, 100 k-points, bands at 4 k-points): 18 s on 4 vCPUs (AMD EPYC).", "Our DFT code, r²SCAN DFPT Γ-point phonons, permittivity and Born charges with their ground state (7 atoms, 150 k-points, 648-point k-mesh for the density and further k-points of its own for the field's response): 4.7 min on 16 vCPUs (AMD EPYC).", "pydefect, finite-size charge corrections, 17 runs: 2 s each on 4 vCPUs, summing to 34 s.", "Its runs, timed or not, include those on the perfect crystal, and any on an element, but not those behind its hull of competing phases."]}}